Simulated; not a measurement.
{"formula": "C28H28CdCl2N8", "space_group": "P-1", "property": "surface energy and band edges", "of": {"face": "(1 -1 0)", "termination": "H (out of H2Cl), with 3 H (out of CH3) at 0.32 Å, C8H4 (out of C9N2H4) at 0.63 Å, N (out of CNH) at 2.00 Å, NH2 at 2.19 Å, CH (out of CNH) at 2.62 Å, C at 2.76 Å, C at 2.85 Å, H at 3.00 Å, C at 3.19 Å, CN2 (out of C9N2H4) at 3.99 Å, C (out of CH3) at 4.33 Å, HCl (out of H2Cl) at 4.67 Å and H at 5.32 Å beneath it as cut"}, "method": {"name": "r²SCAN+rVV10 on a slab", "program": "dft"}, "notes": ["The cut isn't flat, but goes round some atoms.", "The cut breaks only long contacts, 2.0 H–Cl (2.49 Å) per nm², for the two new faces together.", "The slab is bare and stoichiometric. A learned potential (PET-OMat) chose its cut and starting positions, from which r²SCAN+rVV10 relaxed it, with its middle held.", "The remaining notes are on the crystal's structure and ground state.", "The gap in r²SCAN+rVV10 is typically 20 to 30% too narrow, by our tests."], "caution": "Some of these results are doubtful; see the notes after them.", "values": {"surface_energy_J_per_m2": null, "ionisation_energy_eV": null, "electron_affinity_eV": null}, "structure": {"cell": {"a": 7.772, "b": 8.842, "c": 11.107, "alpha": 110.57, "beta": 91.05, "gamma": 108.95}, "sites": [["Cd", "1a", 0, 0, 0], ["C", "2i", 0.01, 0.2075, 0.3149], ["C", "2i", 0.0433, 0.3039, 0.8645], ["C", "2i", 0.0568, 0.6064, 0.1618], ["C", "2i", 0.0773, 0.708, 0.5937], ["C", "2i", 0.2231, 0.7877, 0.7898], ["C", "2i", 0.2338, 0.8125, 0.1052], ["C", "2i", 0.3019, 0.0668, 0.5174], ["C", "2i", 0.3591, 0.6266, 0.6073], ["C", "2i", 0.369, 0.14, 0.6499], ["C", "2i", 0.3919, 0.6319, 0.3838], ["C", "2i", 0.3928, 0.635, 0.1591], ["C", "2i", 0.3914, 0.1415, 0.4342], ["C", "2i", 0.4563, 0.7058, 0.5165], ["C", "2i", 0.4757, 0.71, 0.3002], ["N", "2i", 0.0686, 0.8248, 0.1003], ["N", "2i", 0.0818, 0.8412, 0.8068], ["N", "2i", 0.2243, 0.7048, 0.6621], ["N", "2i", 0.2324, 0.6818, 0.1413], ["H", "2i", 0.0189, 0.4938, 0.1868], ["H", "2i", 0.0519, 0.6538, 0.489], ["H", "2i", 0.1313, 0.1783, 0.3284], ["H", "2i", 0.1879, 0.3256, 0.8631], ["H", "2i", 0.1812, 0.9501, 0.4787], ["H", "2i", 0.2752, 0.5112, 0.3444], ["H", "2i", 0.2879, 0.4876, 0.5564], ["H", "2i", 0.3011, 0.0799, 0.7147], ["H", "2i", 0.3282, 0.8058, 0.8639], ["H", "2i", 0.3561, 0.8953, 0.0846], ["H", "2i", 0.3438, 0.0816, 0.3302], ["H", "2i", 0.3482, 0.4941, 0.1209], ["H", "2i", 0.4552, 0.648, 0.6897], ["H", "2i", 0.4906, 0.6837, 0.1003], ["Cl", "2i", 0.3513, 0.1978, 0.0726]], "relaxed_in": "r²SCAN+rVV10", "starting_structure": "a measured one from the Crystallography Open Database", "slab": {"atoms": 201, "thickness_A": 19.8, "surface_cell": {"a": 9.69, "b": 11.11, "gamma": 109.6}}}, "ground_state": {"method": "r²SCAN+rVV10", "program": "dft", "energy_above_hull_meV_per_atom": 188, "magnetic_order": "none"}, "notes_on_the_results": {"notes": ["More than 3.5 Å below the face, neighbouring atoms move 0.9 Å against each other as the slab relaxes, so it may no longer be a piece of this crystal. So its figures are unreliable, and none is given as a value."], "on_the_method": {"known_error": "None applies, since it gives no value."}}, "run_times": {"this_property": ["The learned potential PET-OMat, first guess at the structure, which DFT may not use (67 atoms): 46 s on 4 vCPUs (AMD EPYC).", "The learned potential PET-OMat, screening and relaxations of candidate slabs, 6 runs: from 8 s (at most 128 atoms) to 15 min (at most 200 atoms, 7 faces) on 16 vCPUs (AMD EPYC), summing to 35 min.", "r²SCAN+rVV10 relaxation in a fixed cell, 5 runs (cell with vacuum): from 76 s (134 atoms, 6 k-points, 11 steps) to 2.8 min (201 atoms, 4 k-points, 16 steps) on 16 vCPUs (AMD EPYC), summing to 9.4 min.", "r²SCAN+rVV10 single point, 9 runs: from 10 s (67 atoms, 24 k-points) to 60 s (201 atoms, 6 k-points, cell with vacuum) on 16 vCPUs (AMD EPYC), summing to 4.5 min.", "r²SCAN+rVV10 single point with band energies, 4 runs: from 8 s (67 atoms, 12 k-points, bands at 1 k-point) to 2.0 min (201 atoms, 6 k-points, bands at 14 k-points, cell with vacuum) on 16 vCPUs (AMD EPYC), summing to 4.1 min.", "HSE06 single point with band energies (67 atoms, 12 k-points, bands at 2 k-points): 27 s on 32 vCPUs (AMD EPYC).", "HSE06 single point (134 atoms, 4 k-points, cell with vacuum): 2.2 min on 16 vCPUs (AMD EPYC).", "Together these used 15 vCPU-hours.", "These runs were for 3 cuts of its faces together."]}}